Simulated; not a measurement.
{"fragment": "SiOH", "formula": "SiHO", "face": "CsCl-type RuSi(110)", "about": "Part of a network of reactions for the thermal atomic layer deposition of RuSi on itself. The slab was cut from the crystal at rev-vdW-DF2's lattice (a = 2.931 Å), and is 6.3 Å thick, with its lowest 50% of atoms held and Ru and Si outermost. In rev-vdW-DF2 it had the lowest surface energy of 8 endings of 5 low-index faces that aren't polar, each in its smallest cell, at chemical potentials midway between those of the film's equilibria with its two neighbouring solids. In rev-vdW-DF2's tests of this slab with Cl, CO and an adatom, a finer k-mesh than the energies' moved an energy of adsorption by up to 0.03 eV (1.5%), a wider cell (where the site was the same) by 0.02 eV (1.1%), and more held layers by 0.04 eV (2.2%), where the percentages are of those energies' mean size. The film is taken to be this form of the crystal, though it may grow in another, or be amorphous.", "method": "Plane-wave PAW DFT. rev-vdW-DF2 made the structures and vibrations, from starts that learned potentials proposed, and r²SCAN+rVV10, optB88-vdW and RPBE are single points on those structures. optB88-vdW is close kin to rev-vdW-DF2, so their agreement shows little, and RPBE has no dispersion, so it binds large fragments too weakly. A star marks what is adsorbed. Each fragment is alone in its cell on a clean face, where a film that grows is crowded and rough. Energies are electronic, with no zero-point energy unless they say so. The slab is Ru32Si32, with its lowest 32 atoms held, in a cell of 0.97 nm² by 22.5 Å, with a dipole correction. Its k-mesh is 2×2 shifted for structures and 3×3 for energies, which are extrapolated from a Gaussian smearing of 0.2 eV. Each energy had a search for lower electronic states. rev-vdW-DF2's also tested for a magnet, and the other methods have spin only where it found one. Free molecules and solids were relaxed in rev-vdW-DF2 too, in cells and meshes of their own, and each method has one cutoff for them and the slab. Atoms count as bonded within 1.22 times the sum of their covalent radii plus 0.1 Å, and hollows of different stacking aren't told apart. Wavenumbers are with the slab held still, so by the reduced mass the stretch of a bond to one of its atoms is too low, by up to about half where that atom is much the lighter.", "search": "The learned potential PET-MAD relaxed 40 starts, which were made by docking it at random sites. It then tried 16 changes to the lowest. Another learned potential relaxed 96 more starts. DFT relaxed 2 of the proposed structures.", "known_errors": ["Against 9 binding energies of H, O and small molecules on Ru, Rh and Ir, derived from measurements, the mean absolute error was 0.33 eV (29% of the mean size) in rev-vdW-DF2, 0.49 (43%) in r²SCAN+rVV10, 0.33 (29%) in optB88-vdW and 0.29 (25%) in RPBE. In rev-vdW-DF2, all of them were too strong. RPBE's error is mostly that of NH₃ and two alkanes, which it binds too weakly or not at all. In rev-vdW-DF2, 7 differences between them of over 0.2 eV (0.61 on average) were 25% off, and 100% had the right sign. So rev-vdW-DF2 missed our pass mark (0.2 eV and 25%, with differences under 50% off and 85% right in sign). Trends between faces are barely tested. No measured case had a halogen, a precursor or a large ligand, or was on Mo or a compound.", "A random 75 early fragments were searched again, about three times as hard and from another seed. In rev-vdW-DF2 that found a state over 0.1 eV lower (3% of a mean formation energy) in 6 of them, by at most 0.8 eV. The larger ones among them had had about 50 to 65 starts on PET-MAD, where later ones have 112."], "formation_energy_eV": {"reaction": "H2O(g) + SiH4(g) → SiOH* + 2.5 H2(g)", "rev-vdW-DF2": -1.56, "r²SCAN+rVV10": -1.6, "optB88-vdW": -1.45, "RPBE": -1.02, "range": "0.58 eV, 41% of their mean size (0.15 eV without RPBE)", "signs": "agree"}, "in_rev-vdW-DF2": {"bonded": "Si to 2 Ru and 2 Si", "bonds_to_the_slab_Å": {"Si3–Ru(s)": [2.29, 2.3], "Si3–Si(s)": [2.79, 2.81]}, "own_bonds_Å": {"O1–H2": 0.97, "O1–Si3": 1.64}, "bader_charge_e": 0.54, "bader_charges_e": {"O1": -1.38, "H2": 0.59, "Si3": 1.33}, "work_function_eV": {"clean": 5.14, "with_it": 4.68}, "d_band_centre_of_the_bonded_atoms_when_clean_eV": -1.33, "largest_move_of_a_slab_atom_Å": 0.11, "wavenumbers_cm-1": "42 110 169 266 285 324 738 910 3683", "poses_and_their_eV_above_it_on_the_structures_mesh": [["Si to 2 Ru and 2 Si", 0.0], ["Si to 2 Ru and 2 Si", 0.5]], "structure_Å": "O1 0.00 0.00 3.35; H2 0.49 0.69 3.82; Si3 0.00 0.03 1.71; Si(s) -1.77 1.29 -0.06; Si(s) 1.76 -1.21 -0.06; Ru(s) -0.85 -1.15 -0.06; Ru(s) 0.84 1.23 -0.06"}, "run_times": ["a search for a fragment's poses with the learned potential PET-MAD (67 atoms): 147 s on 16 vCPUs (AMD EPYC).", "relaxations with a learned potential, and not DFT (67 atoms): 18 s on one shared H100.", "rev-vdW-DF2 relaxation of a slab, 3 runs (64 to 67 atoms): 22 to 80 s each on 16 vCPUs (AMD EPYC).", "rev-vdW-DF2 single point on a slab, with a search for lower electronic states, 3 runs (64 to 67 atoms): 13 to 140 s each on 16 vCPUs (AMD EPYC).", "r²SCAN+rVV10 single point on a slab, with a search for lower electronic states, 2 runs (64 to 67 atoms): 57 to 113 s each on 16 vCPUs (AMD EPYC).", "optB88-vdW single point on a slab, with a search for lower electronic states, 2 runs (64 to 67 atoms): 25 to 36 s each on 16 vCPUs (AMD EPYC).", "RPBE single point on a slab, with a search for lower electronic states, 2 runs (64 to 67 atoms): 15 to 34 s each on 16 vCPUs (AMD EPYC).", "rev-vdW-DF2 force constants of an adsorbate by finite differences in the DFT code (67 atoms): 243 s on 16 vCPUs (AMD EPYC)."]}